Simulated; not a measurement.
{"formula": "KGe3AsP2", "space_group": "Pmc2_1", "property": "relaxed structure and formation energy", "method": {"name": "r²SCAN+rVV10", "program": "dft", "known_error": "On compounds with a large volume per atom in our tests, it missed measured formation enthalpies by 0.06 eV per atom and volumes by 1.7% on average. Its competing phases and elements may have used any of our builds. Put on one zero, their energies agreed within 0.13 meV per atom in nine of ten, but about one magnetic run in fifty ended in another state."}, "notes": ["A learned potential took the relaxation's first steps, and DFT finished it. No distortion of lower symmetry was looked for, except any that an order of spins or orbitals brings, so the crystal may be unstable against one.", "The hull is built from a list of measured and predicted phases of these elements, in the same method. Most of those were relaxed by a learned potential and then loosely by DFT, which in a few left the potential's cell as it was.", "A label such as Ge1 counts that element's sites, in the structure's order.", "Our list of phases has no other structure of this formula, so none was compared.", "The gap in r²SCAN+rVV10 is typically 20 to 30% too narrow, by our tests."], "values": {"formation_energy_eV_per_atom": -0.243, "energy_above_hull_meV_per_atom": 14, "cohesive_energy_eV_per_atom": 3.57, "band_gap_eV": 1.2, "gap_is_direct": false, "least_direct_gap_eV": 1.57, "density_g_per_cm3": 3.66, "volume_Å3_per_atom": 25.51, "magnetic_order": "none", "dimensions_of_bonding": 3, "is_polar": true, "nearest_neighbours_Å": {"Ge–P": 2.31, "Ge–As": 2.44, "K–P": 3.23}, "neighbours": {"K": "3 P (2 at 3.23 and 1 at 3.39 Å), 1 Ge at 3.35 Å and 2 As at 3.43 Å", "Ge1": "2 P at 2.41 Å and 1 Ge at 2.54 Å", "Ge2": "1 P at 2.36 Å, 2 As at 2.46 Å and 1 Ge at 2.54 Å [GePAs₂, with angles of 97 and 101°]", "Ge3": "3 P (1 at 2.31 and 2 at 2.35 Å) and 1 As at 2.44 Å [GeP₃As tetrahedron, angles 104 to 114°]", "As": "3 Ge (1 at 2.44 and 2 at 2.46 Å) and 2 K at 3.43 Å", "P1": "3 Ge (2 at 2.35 and 1 at 2.36 Å) and 1 K at 3.39 Å", "P2": "3 Ge (1 at 2.31 and 2 at 2.41 Å) and 2 K at 3.23 Å"}, "shortest_distances_of_other_pairs_Å": {"K–K": 3.69}, "lowest_mixture_of_other_formulas": [{"formula": "KGe3P3", "space_group": "Pnma", "share_of_atoms": 0.667, "formation_energy_eV_per_atom": -0.254, "structure_is_by_analogy": true}, {"formula": "KGe3As3", "space_group": "Pbam", "share_of_atoms": 0.333, "formation_energy_eV_per_atom": -0.263, "structure_is_by_analogy": true}], "energy_above_that_mixture_meV_per_atom": 14}, "structure": {"cell": {"a": 3.693, "b": 9.138, "c": 10.583}, "sites": [["K", "2a", 0, 0.1024, 0], ["Ge", "2a", 0, 0.2479, 0.291], ["Ge", "2a", 0, 0.486, 0.8596], ["Ge", "2b", 0.5, 0.3348, 0.5909], ["As", "2b", 0.5, 0.4192, 1.0024], ["P", "2a", 0, 0.2838, 0.721], ["P", "2b", 0.5, 0.1738, 0.4223]], "relaxed_in": "r²SCAN+rVV10", "before_relaxation": {"source": "a calculated one, made by putting other elements into a structure from the Materials Project or the Crystallography Open Database and relaxing it with the learned potential PET-OMat", "space_group": "Pmc2_1", "cell": {"a": 3.757, "b": 9.387, "c": 10.852}, "sites": [["K", "2a", 0, 0.1074, 0], ["Ge", "2a", 0, 0.2388, 0.2957], ["Ge", "2a", 0, 0.4957, 0.8548], ["Ge", "2b", 0.5, 0.3398, 0.5897], ["As", "2b", 0.5, 0.4226, 0.9925], ["P", "2a", 0, 0.2956, 0.719], ["P", "2b", 0.5, 0.1734, 0.429]]}}, "notes_on_the_results": {"notes": ["Through its 2 P, Ge1 shares corners with 4 Ge (Ge–P–Ge 100 to 105°). Through its 2 As and 1 P, Ge2 shares corners with 6 Ge (Ge–As/P–Ge 90 to 102°). Through its 1 As and 3 P, Ge3 shares corners with 8 Ge (Ge–As/P–Ge 90 to 105°). That count leaves out K.", "The formation energy is relative to bcc K, diamond Ge, grey As and black P (measured enthalpies usually start from red P or else from white P, which lies higher).", "No moments survive from a start with parallel spins.", "The band gap is indirect, from a point near k = (0, 0, 0.44) to the zone-boundary point k = (0.5, 0, 0). The least direct gap lies at a point near k = (0, 0, 0.44). Here k is in the reciprocal axes of the conventional cell."]}, "run_times": {"relaxation_and_ground_state": ["The learned potential PET-MAD, first guess at the structure, which DFT may not use (14 atoms): 12 s on 4 vCPUs (Intel Xeon).", "r²SCAN+rVV10 single point, 2 runs (14 atoms): 26 s (36 k-points, spin-polarised) and 28 s (108 k-points) on 4 vCPUs (Intel Xeon 6975P-C).", "r²SCAN+rVV10 relaxation (14 atoms, 36 k-points, 9 steps): 32 s on 4 vCPUs (Intel Xeon 6975P-C).", "r²SCAN+rVV10 relaxation (14 atoms, 108 k-points, 7 steps): 39 s on 16 vCPUs (AMD EPYC).", "r²SCAN+rVV10 single point with band energies (14 atoms, 36 k-points, bands at 68 k-points): 19 s on 16 vCPUs (AMD EPYC).", "r²SCAN+rVV10 single point with band energies (14 atoms, 36 k-points, bands at 16 k-points): 14 s on 4 vCPUs (AMD EPYC 9R45).", "r²SCAN+rVV10 single point with band energies (14 atoms, 36 k-points, bands at 7 k-points): 3 s on one H100 GPU.", "Together these used 23 vCPU-minutes and 3 s of an H100."]}}